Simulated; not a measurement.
{"formula": "Sr2CoRu3Si4", "space_group": "P-4m2", "property": "relaxed structure and formation energy", "method": {"name": "r²SCAN", "program": "dft", "known_error": "On alloys and other crystals with few anions or none in our tests, it missed measured formation enthalpies by 0.05 eV per atom and volumes by 1.5% on average. Its competing phases and elements may have used one too. Put on one zero, their energies agreed within 0.13 meV per atom in nine of ten, but about one magnetic run in fifty ended in another state."}, "notes": ["A learned potential took the relaxation's first steps, and DFT finished it. No distortion of lower symmetry was looked for, except any that an order of spins or orbitals brings, so the crystal may be unstable against one.", "The hull is built from a list of measured and predicted phases of these elements, in the same method. Most of those were relaxed by a learned potential and then loosely by DFT, which in a few left the potential's cell as it was.", "In our tests the cohesive energies of 22 transition metals missed by 0.4 eV per atom on average, and a compound carries its elements' errors in proportion.", "The states at the Fermi level are averaged over about 0.1 eV.", "A label such as Ru1 counts that element's sites, in the structure's order.", "Our list of phases has no other structure of this formula, so none was compared.", "r²SCAN puts the magnetic metals Cr, Fe and Co too low in energy beside many of their compounds, so one that has been made can seem unstable, most of all where that element is among its competing phases. In our tests, the formation energies of CoSb, Co₂P, Zr₂Co, HfCo₂, FeGe, FeSi and Cr₃Si lay about 0.1 to 0.2 eV per atom above measured ones, but those of Pt's alloys with Cr or Fe (CrPt₃, FePt, FePt₃ and Fe₃Pt) lay about as far below."], "values": {"formation_energy_eV_per_atom": -0.65, "energy_above_hull_meV_per_atom": 34, "cohesive_energy_eV_per_atom": 5.24, "band_gap_eV": 0.0, "states_at_fermi_level_per_eV_per_atom": 0.56, "unenhanced_sommerfeld_coefficient_mJ_per_K2_per_mol_of_atoms": 1.32, "density_g_per_cm3": 6.03, "volume_Å3_per_atom": 17.88, "magnetic_order": "none", "dimensions_of_bonding": 3, "is_polar": false, "nearest_neighbours_Å": {"Co–Si": 2.34, "Ru–Si": 2.34, "Sr–Si": 3.3}, "neighbours": {"Sr": "8 Si (4 at 3.30 and 4 at 3.31 Å), 2 Co at 3.30 Å and 6 Ru (2 at 3.30 and 4 at 3.33 Å) [2 more Si at 3.63 to 3.69 Å]", "Co": "4 Si at 2.34 Å, 4 Ru at 2.94 Å and 4 Sr at 3.30 Å", "Ru1": "4 Si at 2.34 Å, 4 Co at 2.94 Å and 4 Sr at 3.30 Å", "Ru2 and Ru3": "4 Si at 2.35 Å, 4 Ru at 2.94 Å and 4 Sr at 3.33 Å", "Si1": "4 Ru at 2.35 Å, 1 Si at 3.02 Å and 4 Sr at 3.31 Å [1 more Sr at 3.69 Å]", "Si2": "2 Co at 2.34 Å, 2 Ru at 2.34 Å, 1 Si at 3.02 Å and 4 Sr at 3.30 Å [1 more Sr at 3.63 Å]"}, "lowest_mixture_of_other_formulas": [{"formula": "SrRu2Si2", "space_group": "Fddd", "share_of_atoms": 0.75, "formation_energy_eV_per_atom": -0.759, "structure_is_from": "Alexandria"}, {"formula": "SrCo2Si2", "space_group": "I4/mmm", "share_of_atoms": 0.25, "formation_energy_eV_per_atom": -0.455, "structure_is_from": "the Materials Project"}], "energy_above_that_mixture_meV_per_atom": 34}, "structure": {"cell": {"a": 4.159, "c": 10.339}, "sites": [["Sr", "2g", 0, 0.5, 0.2485], ["Co", "1a", 0, 0, 0], ["Ru", "1b", 0.5, 0.5, 0], ["Ru", "1c", 0.5, 0.5, 0.5], ["Ru", "1d", 0, 0, 0.5], ["Si", "2g", 0, 0.5, 0.605], ["Si", "2g", 0, 0.5, 0.8971]], "relaxed_in": "r²SCAN", "before_relaxation": {"source": "a calculated one, made by putting other elements into a structure from the Materials Project or the Crystallography Open Database and relaxing it with the learned potential PET-OMat", "space_group": "P-4m2", "cell": {"a": 4.19, "c": 10.3}, "sites": [["Sr", "2g", 0, 0.5, 0.2495], ["Co", "1a", 0, 0, 0], ["Ru", "1b", 0.5, 0.5, 0], ["Ru", "1c", 0.5, 0.5, 0.5], ["Ru", "1d", 0, 0, 0.5], ["Si", "2g", 0, 0.5, 0.6065], ["Si", "2g", 0, 0.5, 0.8944]]}}, "notes_on_the_results": {"notes": ["The formation energy is relative to fcc Sr (ferromagnetic in r²SCAN, unlike the real metal; the moments lower that metal by about 8 meV per Sr atom), ferromagnetic fcc Co (lower in r²SCAN than its usual form), hcp Ru and diamond Si.", "No lower state came from starting with parallel or opposed spins."]}, "run_times": {"relaxation_and_ground_state": ["The learned potential PET-OMat, first guess at the structure, which DFT may not use (10 atoms): 7 s on 4 vCPUs (AMD EPYC).", "r²SCAN single point, 8 runs (10 atoms): from 12 s (196 k-points, light settings) to 27 s (486 k-points) on 4 vCPUs (AMD EPYC), summing to 2.7 min.", "r²SCAN single point, 3 runs (20 atoms, spin-polarised, light settings): from 19 s (98 k-points) to 34 s (128 k-points) on 16 vCPUs (AMD EPYC), summing to 79 s.", "r²SCAN relaxation (10 atoms, 256 k-points, 5 steps): 11 s on 16 vCPUs (AMD EPYC).", "r²SCAN single point with band energies (10 atoms, 256 k-points, bands at 126 k-points): 15 s on 16 vCPUs (AMD EPYC).", "Together these used 39 vCPU-minutes."]}}